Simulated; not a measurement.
{"formula": "CaHf2Rh3", "space_group": "P4/mmm", "property": "surface energy and work function", "of": {"face": "(1 0 0)", "termination": "half a plane of CaHf2, with 3 Rh at 1.62 Å beneath it as cut"}, "method": {"name": "r²SCAN on a slab", "program": "dft", "known_error": "In our r²SCAN tests, work functions were 0.2 eV too low on average and up to 0.7 (37 faces of 16 crystals), and five elements' mean surface energies within 21% of measurement; compounds' are untested."}, "notes": ["The surface stress is rough: in our test on one face of a metal, it went from 0.8 to 1.9 N/m with the mesh and the thickness.", "The cut leaves half of one plane on each side, and a face that ends in a whole plane can have very different values.", "The slab is bare and stoichiometric. A learned potential (PET-OMat) chose its cut and starting positions, from which r²SCAN relaxed it. A reconstruction may have been missed, and no other thickness was tried.", "The values leave out spin–orbit coupling."], "values": {"surface_energy_J_per_m2": 2.07, "work_function_eV": 2.72, "tensile_surface_stress_averaged_over_directions_N_per_m": 2.2, "outer_atoms_move_out_from_slab_middle_A": {"Ca": -0.06, "Hf": -0.26}}, "structure": {"cell": {"a": 3.243, "c": 10.481}, "sites": [["Ca", "1a", 0, 0, 0], ["Hf", "2g", 0, 0, 0.3387], ["Rh", "1d", 0.5, 0.5, 0.5], ["Rh", "2h", 0.5, 0.5, 0.2042]], "relaxed_in": "r²SCAN", "starting_structure": "a calculated one from the Open Quantum Materials Database", "slab": {"atoms": 60, "thickness_A": 16.2, "surface_cell": {"a": 6.49, "b": 10.97, "gamma": 72.8}}}, "ground_state": {"method": "r²SCAN", "program": "dft", "energy_above_hull_meV_per_atom": 0, "magnetic_order": "none"}, "notes_on_the_results": {"notes": ["The cut breaks 23.5 Hf–Rh (2.69 to 2.85 Å), 11.8 Ca–Rh (3.14 Å), 11.8 Hf–Hf (3.24 Å), 8.8 Rh–Rh (3.24 Å) and 5.9 Ca–Ca (3.24 Å) bonds per nm², for the two new faces together.", "Another cut of this face gives 2.14 J/m², as the mean of its two sides.", "Another cut of this face gives 1.89 J/m²."]}, "run_times": {"this_property": ["The learned potential PET-OMat, first guess at the structure, which DFT may not use (6 atoms): 6 s on 4 vCPUs (AMD EPYC).", "The learned potential PET-OMat, screening and relaxations of candidate slabs, 3 runs (at most 112 atoms): from 48 s (1 face) to 3.0 min (14 faces) on 16 vCPUs, summing to 4.8 min.", "r²SCAN relaxation in a fixed cell, 6 runs (cell with vacuum): from 13 s (12 atoms, 64 k-points, 4 steps) to 5.8 min (60 atoms, 24 k-points, 5 steps) on 16 vCPUs (Intel Xeon), summing to 20 min.", "r²SCAN single point, 3 runs: from 74 s (12 atoms, 144 k-points, cell with vacuum) to 95 s (6 atoms, 1,785 k-points) on 4 vCPUs (Intel Xeon), summing to 4.1 min.", "r²SCAN single point, 8 runs: from 23 s (12 atoms, 1,008 k-points) to 5.0 min (60 atoms, 45 k-points, cell with vacuum) on 16 vCPUs, summing to 17 min.", "Together these used 11 vCPU-hours.", "These runs were for 6 cuts of its faces together."]}}